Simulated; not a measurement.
{"formula": "Ba2UCu2As4", "space_group": "C2/m", "property": "Bader charges", "method": {"name": "r²SCAN+rVV10, with Bader's analysis of the density", "program": "our DFT code", "known_error": "In our tests on over 100 crystals, our DFT code's and VASP's mean charges of an element differed by 0.01 e in the median, and by about 0.3 e at most, in perchlorates, where our DFT code's match a calculation with all the electrons."}, "notes": ["Sites are numbered by element in the order of the structure's list, and are given only where an element's atoms differ by 0.05 e or more.", "A Bader charge is not an oxidation state: in a salt it's usually smaller, and in an alloy it also counts how the atoms share the space.", "Our own script averages the atoms' charges, and gives any maximum of the density on a bond between two like atoms of a non-metal or metalloid to those atoms.", "Electrons between the atoms, as in an electride, count as an atom's unless the density has a maximum there.", "The values leave out spin–orbit coupling.", "The remaining notes are on the crystal's structure and ground state.", "A partly filled 5f shell has several states in r²SCAN, and a calculation can end in one that is up to 0.1 eV per atom above the lowest, with another gap and another ranking of the magnetic orders. In our tests, r²SCAN's volumes for metals with moments on uranium ran from 4% too small to 7% too large.", "DFT can miss strong correlation in the 5f bands of uranium, so the real states at the Fermi level may be quite different.", "r²SCAN+rVV10 can give a metal moments that are too large, or that the real one lacks, and can choose the wrong order."], "caution": "The crystal's structure or ground state is in some doubt; see the notes after the results.", "values": {"mean_charges_e": {"Ba": 1.31, "U": 1.72, "Cu": 0.15, "As": -1.16}, "charges_of_unlike_sites_e": {"As1": -1.04, "As2": -1.27}, "mean_basin_volumes_Å3": {"Ba": 27.5, "U": 20.7, "Cu": 14.5, "As": 29.5}}, "structure": {"cell": {"a": 15.205, "b": 4.13, "c": 7.537, "beta": 109.76}, "sites": [["Ba", "4i", 0.1372, 0, 0.5797], ["U", "2a", 0, 0, 0], ["Cu", "4i", 0.3203, 0, 0.0178], ["As", "4i", 0.1988, 0, 0.1694], ["As", "4i", 0.4832, 0, 0.2425]], "relaxed_in": "r²SCAN+rVV10", "starting_structure": "a calculated one from the Alexandria database"}, "ground_state": {"method": "r²SCAN+rVV10", "program": "our DFT code", "energy_above_hull_meV_per_atom": 2, "magnetic_order": "antiferromagnetic"}, "notes_on_the_results": {"notes": ["The remaining notes are on the crystal's structure and ground state.", "The ground state's moments on uranium are the spins alone, without the orbital moments that spin–orbit coupling brings. The real moments on uranium, and their order, may be quite different, and in many such metals they vanish."]}, "run_times": {"this_property": ["Our DFT code, r²SCAN+rVV10 single point with Bader charges (18 atoms, 216 k-points, spin-polarised): 80 s on 16 vCPUs (AMD EPYC)."]}}